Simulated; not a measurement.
{"formula": "Y3Ni6Ga2", "space_group": "Im-3m", "property": "surface energy and work function", "of": {"face": "(2 1 1)", "terminations": ["2 Y, with 2 Ni (out of 3 Ni) at 0.15 Å and 2 Ga at 0.75 Å beneath it as cut", "Y, with Ni (out of 3 Ni) at 0.30 Å and Ni6Ga2 at 1.50 Å beneath it as cut"]}, "method": {"name": "r²SCAN on a slab", "program": "dft", "known_error": "In our r²SCAN tests, work functions were 0.2 eV too low on average and up to 0.7 (37 faces of 16 crystals), and five elements' mean surface energies within 21% of measurement; compounds' are untested."}, "notes": ["The slab has no spin, so any moment that Ni would take up at the face is left out.", "The surface stress is rough: in our test on one face of a metal, it went from 0.8 to 1.9 N/m with the mesh and the thickness.", "The cut isn't flat, but goes round some atoms.", "The cut breaks 16.7 Y–Ni (2.76 to 2.99 Å), 12.5 Ni–Ni (2.56 to 2.92 Å), 12.5 Y–Ga (3.15 Å), 10.4 Y–Y (3.67 Å) and 8.3 Ni–Ga (2.45 Å) bonds per nm², for the two new faces together.", "The slab's two sides differ, so its energy and stress are their means, and any pair of numbers is in the order of the terminations.", "The slab is bare and stoichiometric. A learned potential (PET-OMat) chose its cut and starting positions, from which r²SCAN relaxed it, with its middle held. A reconstruction may have been missed, and no other thickness was tried."], "values": {"mean_surface_energy_J_per_m2": 1.71, "work_function_eV": [3.4, 3.37], "mean_tensile_surface_stress_averaged_over_directions_N_per_m": 0.8, "outer_atoms_move_out_from_slab_middle_A": [{"Y": 0.0}, {"Y": -0.07}]}, "structure": {"cell": {"a": 8.85}, "sites": [["Y", "12e", 0.2929, 0, 0], ["Ni", "24h", 0, 0.3349, 0.3349], ["Ga", "8c", 0.25, 0.25, 0.25]], "relaxed_in": "r²SCAN", "starting_structure": "a calculated one from the Materials Project", "slab": {"atoms": 66, "thickness_A": 10.8, "surface_cell": {"a": 7.66, "b": 12.52, "gamma": 90.0}}}, "ground_state": {"method": "r²SCAN", "program": "dft", "energy_above_hull_meV_per_atom": 0, "magnetic_order": "none"}, "notes_on_the_results": {"notes": ["Another cut of this face gives 1.69 J/m², as the mean of its two sides.", "Another cut of this face gives 1.72 J/m²."]}, "run_times": {"this_property": ["The learned potential PET-OMat, first guess at the structure, which DFT may not use (22 atoms): 10 s on 4 vCPUs (AMD EPYC).", "The learned potential PET-OMat, screening and relaxations of candidate slabs, 3 runs (at most 112 atoms): from 56 s (1 face) to 3.0 min (7 faces) on 16 vCPUs, summing to 4.9 min.", "r²SCAN relaxation in a fixed cell, 5 runs (cell with vacuum): from 1.9 min (44 atoms, 25 k-points, 5 steps) to 3.3 min (66 atoms, 15 k-points, 4 steps) on 16 vCPUs (Intel Xeon), summing to 13 min.", "r²SCAN single point, 3 runs: from 2.5 min (22 atoms, 735 k-points) to 4.3 min (44 atoms, 64 k-points, cell with vacuum) on 4 vCPUs, summing to 11 min.", "r²SCAN single point, 4 runs (66 atoms, cell with vacuum): from 1.8 min (49 k-points) to 6.8 min (40 k-points) on 16 vCPUs (Intel Xeon), summing to 17 min.", "r²SCAN single point (22 atoms, 720 k-points): 10 s on one H100 GPU.", "Together these used 10 vCPU-hours and 10 s of an H100.", "These runs were for 5 cuts of its faces together."]}}